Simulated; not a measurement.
{"material": "PdSn on InAlAs₂(110)", "family": "metallic compounds on III–V and II–VI semiconductors", "design": {"semiconductor": "InAlAs2", "face": "(110)", "contact": "PdSn"}, "name": "PdSn on InAlAs₂(110)", "semiconductor": "InAlAs2", "semiconductor_face": "(110)", "contact": "PdSn", "contact_structure": "relaxed from COD 9008938", "contact_space_group": "Pnma", "spin": "none, so any magnetic order is left out", "terminating_element": null, "segregated_element": null, "method": "Periodic cells of alternating semiconductor and contact, each with two interfaces and its own orientation of the contact, which takes the strain. The learned potential PET-MAD chose each cell's endings and arrangement. Our DFT code then relaxed all but the semiconductor's middle in r²SCAN (PAW, 480 eV). A barrier joins r²SCAN's Fermi level to the bulk's HSE06 band edges through the electrostatic potential in that middle, with spin–orbit coupling in the valence edge. It and the interface energy are means of the cell's two interfaces. The interface energy is against the bulk semiconductor and the strained contact, whose strain energy is the learned potential's, at the chemical potentials given, which are in the middle of any range that is left free, and against the pure element for any added atoms. That with no reservoir has each cell at the potentials that favour it least, of those that the two crystals allow with the difference between the two mixed elements held as given. A relaxation has settled once its forces are under 0.12 eV/Å and the next step promises under 0.03 eV, or once they are under 0.35 eV/Å and two steps have gained under 0.03 eV.", "check_against_measurements": {"summary": "This method failed its comparison with measurements on such contacts. Against 47 published barriers of cleanly laid contacts on III–V crystals, nearly all pure metals and two on an antimony-covered face, it was 0.30 eV off (root mean square), and 0.19 eV too low on average. The difference between two contacts on one crystal was 0.22 eV off, which is worse than the 0.17 eV of predicting none, though the difference between two semiconductors under one metal did beat that. These compounds, the ordered alloys and interface energies are unchecked. So these values are this method's, and aren't known to be a real contact's.", "properties": {}}, "notes": ["arsenic's chemical potential is against its layers as r²SCAN relaxed them, which lie much further apart than in grey arsenic", "every interface is clean and at 0 K; the search lets the outer 3 to 4 Å of each crystal mix, which for a reactive metal can take up most or all of the contact, as that may be only 11 Å thick", "the search is short and can miss the lowest arrangement, and the barriers have no image lowering or band bending", "the k-mesh is shifted to leave out the zone's centre, so states at a band's very edge aren't sampled; a negative barrier means that the Fermi level lies in the band, and its size is rough", "VASP supplied the band edges' small steps from the k-mesh to the true extrema, and the spin–orbit shift", "the two mixed elements' chemical potentials differ as the energies of formation of InAs and AlAs do, or as nearly as the contact allows", "InAlAs₂ is an ordered crystal, which stands for the alloy with equal parts"], "electron_barrier_eV": 0.88, "hole_barrier_eV": 0.48, "hse06_band_gap_eV": 1.36, "interface_energy_J_per_m2": 0.67, "interface_energy_with_no_reservoir_J_per_m2": 0.83, "values_are": "means over the cells", "cells_without_a_result": 0, "barrier_standard_error_eV": 0.19, "barrier_standard_error_is": "from these cells' scatter", "chemical_potentials_against_the_elements_eV": {"In": -0.37, "Al": -0.85, "As": -0.37, "Pd": -0.57, "Sn": -0.57}, "cells": [{"contact_face": "(001)", "contact_strains_percent": [5.8, -3.8], "area_angstrom2": 49.0, "formula": "Al12As26In15Pd16Sn15", "electron_barrier_eV": 1.06, "hole_barrier_eV": 0.3, "interface_energy_J_per_m2": 0.56, "rough_electron_barriers_at_the_semiconductors_upper_and_lower_faces_from_the_field_in_its_middle_eV": [1.18, 0.95], "k_mesh": [4, 4, 1], "largest_force_eV_per_angstrom": 0.05, "relaxation_settled": true, "thickest_mixed_layer_angstrom": 0.0, "contact_atoms": 31, "contact_atoms_over_3.6_angstrom_from_the_semiconductors": 20, "structure_from_the_learned_potential": {"lattice_angstrom": [[4.156, 5.901, 0.0], [-4.156, 5.901, 0.0], [-0.01, -3.474, 40.279]], "species": ["Sn", "Sn", "Sn", "Sn", "Pd", "Pd", "Pd", "Pd", "Sn", "Sn", "As", "As", "In", "In", "Al", "Al", "As", "As", "As", "As", "In", "In", "Al", "Al", "As", "As", "As", "As", "In", "In", "Al", "As", "Al", "As", "As", "As", "In", "In", "Al", "As", "Al", "As", "As", "As", "In", "In", "Al", "As", "Al", "As", "As", "As", "In", "In", "Al", "Al", "As", "As", "As", "As", "In", "In", "In", "Sn", "Pd", "Pd", "Pd", "Pd", "Sn", "Sn", "Sn", "Sn", "Pd", "Pd", "Pd", "Pd", "Sn", "Sn", "Sn", "Sn", "Pd", "Pd", "Pd", "Pd"], "cartesian_positions_angstrom": [[0.014, 6.351, -18.654], [0.014, 0.448, -18.656], [2.09, 4.188, -17.26], [-2.065, 4.188, -17.26], [0.012, 2.439, -16.976], [0.012, 8.341, -16.974], [0.013, 5.471, -16.044], [0.013, 11.372, -16.046], [-2.063, 7.185, -15.601], [2.093, 7.185, -15.601], [0.009, 4.658, -13.615], [0.009, 10.56, -13.616], [2.086, 8.976, -13.368], [-2.07, 8.976, -13.368], [0.006, 5.902, -11.468], [0.006, 11.804, -11.468], [2.085, 7.241, -11.401], [-2.071, 7.241, -11.401], [0.004, 4.562, -9.367], [0.004, 10.463, -9.367], [2.081, 8.86, -9.332], [-2.075, 8.86, -9.332], [0.002, 11.798, -7.28], [0.002, 5.897, -7.28], [2.08, 7.245, -7.265], [-2.076, 7.245, -7.266], [0.0, 10.455, -5.194], [0.0, 4.554, -5.194], [2.078, 2.951, -5.194], [2.078, 8.852, -5.194], [4.156, 5.901, -3.117], [-2.078, 7.249, -3.117], [0.0, 5.901, -3.117], [2.078, 7.249, -3.117], [0.0, 10.455, -1.039], [0.0, 4.554, -1.039], [2.078, 2.951, -1.039], [2.078, 8.852, -1.039], [4.156, 5.901, 1.039], [-2.078, 7.249, 1.039], [0.0, 5.901, 1.039], [2.078, 7.249, 1.039], [0.0, 10.455, 3.117], [0.0, 4.554, 3.117], [2.078, 2.951, 3.117], [2.078, 8.852, 3.117], [4.156, 5.901, 5.194], [-2.078, 7.249, 5.194], [0.0, 5.901, 5.194], [2.078, 7.249, 5.194], [-0.001, 4.528, 7.223], [-0.001, 10.434, 7.228], [-2.079, 8.823, 7.33], [2.074, 8.823, 7.33], [-0.002, 11.8, 9.267], [-0.003, 5.874, 9.274], [2.068, 7.227, 9.437], [-2.073, 7.228, 9.438], [-0.003, 10.307, 11.204], [-0.005, 4.409, 11.225], [-2.091, 8.728, 11.673], [2.079, 8.727, 11.673], [0.01, 5.941, 13.35], [0.008, 11.802, 13.371], [-2.102, 7.532, 14.062], [2.116, 7.533, 14.061], [-2.099, 4.642, 14.752], [2.115, 4.641, 14.754], [0.008, 8.814, 15.159], [0.008, 2.985, 15.194], [-2.081, 6.525, 16.604], [2.088, 6.526, 16.603], [0.004, 10.663, 17.183], [0.005, 4.793, 17.183], [0.003, 7.746, 17.869], [0.003, 1.846, 17.876], [2.079, 3.593, 18.454], [-2.072, 3.594, 18.454], [0.005, 11.759, 19.773], [0.005, 5.865, 19.777], [2.086, 7.601, 20.332], [-2.076, 7.601, 20.332], [2.082, 4.689, 21.064], [-2.072, 4.689, 21.064]]}, "structure_relaxed_in_r2scan": {"lattice_angstrom": [[4.156, 5.901, 0.0], [-4.156, 5.901, 0.0], [-0.01, -3.468, 40.237]], "species": ["Sn", "Sn", "Sn", "Sn", "Pd", "Pd", "Pd", "Pd", "Sn", "Sn", "As", "As", "In", "In", "Al", "Al", "As", "As", "As", "As", "In", "In", "Al", "Al", "As", "As", "As", "As", "In", "In", "Al", "As", "Al", "As", "As", "As", "In", "In", "Al", "As", "Al", "As", "As", "As", "In", "In", "Al", "As", "Al", "As", "As", "As", "In", "In", "Al", "Al", "As", "As", "As", "As", "In", "In", "In", "Sn", "Pd", "Pd", "Pd", "Pd", "Sn", "Sn", "Sn", "Sn", "Pd", "Pd", "Pd", "Pd", "Sn", "Sn", "Sn", "Sn", "Pd", "Pd", "Pd", "Pd"], "cartesian_positions_angstrom": [[0.014, 6.355, -18.641], [0.014, 0.44, -18.635], [2.089, 4.187, -17.259], [-2.064, 4.187, -17.259], [0.013, 2.431, -16.956], [0.013, 8.337, -16.946], [0.012, 5.456, -16.025], [0.012, 11.342, -16.02], [-2.069, 7.162, -15.634], [2.094, 7.162, -15.635], [0.008, 4.653, -13.594], [0.008, 10.548, -13.592], [2.089, 8.964, -13.377], [-2.073, 8.964, -13.378], [0.006, 5.915, -11.468], [0.006, 11.814, -11.467], [2.085, 7.25, -11.396], [-2.073, 7.25, -11.397], [0.004, 4.571, -9.373], [0.004, 10.47, -9.372], [2.083, 8.868, -9.332], [-2.074, 8.868, -9.332], [0.002, 11.801, -7.278], [0.002, 5.9, -7.278], [2.08, 7.252, -7.27], [-2.075, 7.252, -7.27], [0.0, 10.455, -5.194], [0.0, 4.554, -5.194], [2.078, 2.951, -5.194], [2.078, 8.852, -5.194], [4.156, 5.901, -3.117], [-2.078, 7.249, -3.117], [0.0, 5.901, -3.117], [2.078, 7.249, -3.117], [0.0, 10.455, -1.039], [0.0, 4.554, -1.039], [2.078, 2.951, -1.039], [2.078, 8.852, -1.039], [4.156, 5.901, 1.039], [-2.078, 7.249, 1.039], [0.0, 5.901, 1.039], [2.078, 7.249, 1.039], [0.0, 10.455, 3.117], [0.0, 4.554, 3.117], [2.078, 2.951, 3.117], [2.078, 8.852, 3.117], [4.156, 5.901, 5.194], [-2.078, 7.249, 5.194], [0.0, 5.901, 5.194], [2.078, 7.249, 5.194], [-0.001, 4.528, 7.229], [-0.001, 10.431, 7.232], [-2.08, 8.823, 7.324], [2.077, 8.823, 7.325], [-0.001, 11.806, 9.262], [-0.001, 5.889, 9.266], [2.074, 7.235, 9.428], [-2.075, 7.236, 9.428], [-0.001, 10.324, 11.213], [-0.001, 4.436, 11.221], [-2.093, 8.749, 11.679], [2.09, 8.749, 11.68], [0.004, 5.947, 13.366], [0.003, 11.809, 13.383], [-2.108, 7.541, 14.076], [2.115, 7.541, 14.076], [-2.111, 4.617, 14.715], [2.118, 4.617, 14.716], [0.004, 8.783, 15.188], [0.004, 2.966, 15.231], [-2.081, 6.484, 16.591], [2.088, 6.485, 16.591], [0.003, 10.658, 17.199], [0.004, 4.797, 17.2], [0.004, 7.738, 17.858], [0.004, 1.825, 17.866], [2.072, 3.59, 18.444], [-2.065, 3.59, 18.444], [0.004, 11.752, 19.771], [0.004, 5.867, 19.78], [2.087, 7.589, 20.31], [-2.08, 7.589, 20.31], [2.082, 4.674, 21.049], [-2.074, 4.674, 21.049]]}}, {"contact_face": "(001)", "contact_strains_percent": [6.2, -4.1], "area_angstrom2": 73.6, "formula": "Al18As39In22Pd25Sn23", "electron_barrier_eV": 0.69, "hole_barrier_eV": 0.67, "interface_energy_J_per_m2": 0.79, "k_mesh": [4, 4, 1], "largest_force_eV_per_angstrom": 0.049, "relaxation_settled": true, "thickest_mixed_layer_angstrom": 0.0, "contact_atoms": 48, "contact_atoms_over_3.6_angstrom_from_the_semiconductors": 31, "structure_from_the_learned_potential": {"lattice_angstrom": [[4.156, 5.901, 0.0], [-8.311, 5.901, 0.0], [-1.616, 2.839, 40.353]], "species": ["Sn", "Sn", "Sn", "Sn", "Sn", "Sn", "Pd", "Pd", "Pd", "Pd", "Pd", "Pd", "Sn", "Sn", "Sn", "In", "In", "As", "As", "In", "In", "As", "As", "Al", "Al", "As", "Al", "As", "As", "In", "As", "As", "In", "In", "Al", "Al", "Al", "As", "As", "As", "As", "As", "As", "In", "In", "In", "Al", "As", "Al", "As", "Al", "As", "As", "As", "As", "In", "In", "In", "Al", "As", "Al", "As", "Al", "As", "As", "As", "As", "In", "In", "In", "Al", "As", "Al", "As", "Al", "As", "As", "As", "As", "In", "In", "In", "Al", "Al", "As", "Al", "As", "As", "As", "In", "As", "In", "As", "In", "Pd", "Sn", "Sn", "Pd", "Pd", "Pd", "Pd", "Pd", "Pd", "Sn", "Sn", "Sn", "Sn", "Sn", "Sn", "Pd", "Pd", "Pd", "Pd", "Pd", "Pd", "Sn", "Sn", "Sn", "Sn", "Sn", "Sn", "Pd", "Pd", "Pd", "Pd", "Pd", "Pd"], "cartesian_positions_angstrom": [[-3.869, 9.542, -19.023], [-2.58, 5.6, -18.918], [-0.931, 1.741, -18.802], [0.228, 8.827, -17.593], [-5.382, 6.68, -17.578], [1.666, 4.865, -17.529], [-0.666, 6.281, -17.234], [-2.178, 10.106, -17.114], [0.84, 2.234, -16.613], [-4.83, 9.079, -16.491], [2.181, 7.332, -16.27], [-3.532, 5.237, -16.262], [-1.124, 3.961, -15.997], [-2.558, 7.714, -15.886], [-4.005, 11.592, -15.669], [0.17, 6.66, -14.666], [-6.258, 8.697, -14.066], [-4.066, 4.763, -13.723], [-4.191, 10.353, -13.329], [-2.292, 2.85, -13.376], [-1.901, 8.989, -13.397], [-0.012, 4.362, -13.285], [-6.233, 7.293, -11.691], [-4.141, 5.957, -11.552], [-4.115, 11.82, -11.366], [-2.037, 7.267, -11.398], [-0.038, 5.832, -11.26], [2.057, 7.164, -11.315], [-4.16, 4.613, -9.42], [-6.201, 8.811, -9.494], [-4.142, 10.453, -9.32], [0.008, 4.475, -9.249], [-2.053, 8.873, -9.32], [-2.125, 2.965, -9.307], [-4.161, 5.903, -7.288], [-4.145, 11.813, -7.259], [0.002, 5.897, -7.238], [-6.223, 7.27, -7.329], [-2.072, 7.244, -7.266], [2.07, 7.238, -7.257], [-4.156, 4.554, -5.194], [-4.156, 10.455, -5.194], [0.0, 4.554, -5.194], [-2.078, 8.852, -5.194], [2.078, 2.951, -5.194], [-2.078, 2.951, -5.194], [-4.156, 5.901, -3.117], [-2.078, 7.249, -3.117], [4.156, 5.901, -3.117], [-6.233, 7.249, -3.117], [0.0, 5.901, -3.117], [2.078, 7.249, -3.117], [-4.156, 4.554, -1.039], [-4.156, 10.455, -1.039], [0.0, 4.554, -1.039], [-2.078, 8.852, -1.039], [2.078, 2.951, -1.039], [-2.078, 2.951, -1.039], [-4.156, 5.901, 1.039], [-2.078, 7.249, 1.039], [4.156, 5.901, 1.039], [-6.233, 7.249, 1.039], [0.0, 5.901, 1.039], [2.078, 7.249, 1.039], [-4.156, 4.554, 3.117], [-4.156, 10.455, 3.117], [0.0, 4.554, 3.117], [-2.078, 8.852, 3.117], [-6.233, 8.852, 3.117], [-2.078, 2.951, 3.117], [-4.156, 5.901, 5.194], [-2.078, 7.249, 5.194], [4.156, 5.901, 5.194], [-6.233, 7.249, 5.194], [0.0, 5.901, 5.194], [2.078, 7.249, 5.194], [-0.003, 4.54, 7.194], [-4.147, 4.532, 7.279], [-4.168, 10.47, 7.303], [-6.223, 8.848, 7.261], [-2.072, 2.937, 7.286], [-2.104, 8.851, 7.331], [-0.08, 6.044, 9.12], [-4.099, 5.814, 9.403], [-6.2, 7.128, 9.279], [-4.172, 11.769, 9.439], [2.06, 7.235, 9.399], [-2.132, 7.333, 9.504], [-0.093, 4.452, 10.897], [-6.152, 9.047, 11.006], [-4.204, 4.618, 11.594], [-2.136, 2.94, 11.529], [-4.002, 10.383, 11.571], [-1.848, 8.558, 11.96], [3.132, 6.507, 12.493], [0.225, 5.539, 13.228], [-6.852, 7.335, 13.228], [-4.511, 6.031, 13.68], [2.425, 3.999, 13.826], [1.11, 7.962, 13.922], [-3.114, 10.793, 14.238], [-1.712, 7.092, 14.252], [-0.358, 3.086, 14.446], [-2.656, 4.561, 14.91], [-4.006, 8.306, 14.98], [2.984, 6.376, 15.121], [-5.597, 5.706, 16.171], [1.372, 3.737, 16.334], [-0.067, 7.735, 16.315], [-2.348, 9.1, 16.909], [0.467, 1.236, 17.038], [-0.95, 5.184, 16.899], [-5.094, 8.054, 17.6], [1.819, 6.144, 17.613], [-3.741, 4.235, 17.593], [-4.175, 10.614, 18.256], [-1.454, 2.819, 18.195], [-2.77, 6.728, 18.215], [-1.302, 9.484, 19.513], [-6.81, 7.412, 19.57], [0.034, 5.556, 19.521], [-4.472, 6.047, 20.171], [2.319, 4.108, 20.123], [0.995, 8.114, 20.18], [-3.149, 10.965, 20.862], [-0.382, 3.11, 20.755], [-1.753, 7.16, 20.833]]}, "structure_relaxed_in_r2scan": {"lattice_angstrom": [[4.156, 5.901, 0.0], [-8.311, 5.901, 0.0], [-1.609, 2.872, 40.308]], "species": ["Sn", "Sn", "Sn", "Sn", "Sn", "Sn", "Pd", "Pd", "Pd", "Pd", "Pd", "Pd", "Sn", "Sn", "Sn", "In", "In", "As", "As", "In", "In", "As", "As", "Al", "Al", "As", "Al", "As", "As", "In", "As", "As", "In", "In", "Al", "Al", "Al", "As", "As", "As", "As", "As", "As", "In", "In", "In", "Al", "As", "Al", "As", "Al", "As", "As", "As", "As", "In", "In", "In", "Al", "As", "Al", "As", "Al", "As", "As", "As", "As", "In", "In", "In", "Al", "As", "Al", "As", "Al", "As", "As", "As", "As", "In", "In", "In", "Al", "Al", "As", "Al", "As", "As", "As", "In", "As", "In", "As", "In", "Pd", "Sn", "Sn", "Pd", "Pd", "Pd", "Pd", "Pd", "Pd", "Sn", "Sn", "Sn", "Sn", "Sn", "Sn", "Pd", "Pd", "Pd", "Pd", "Pd", "Pd", "Sn", "Sn", "Sn", "Sn", "Sn", "Sn", "Pd", "Pd", "Pd", "Pd", "Pd", "Pd"], "cartesian_positions_angstrom": [[-3.863, 9.517, -19.024], [-2.566, 5.563, -18.934], [-0.965, 1.713, -18.837], [0.213, 8.845, -17.609], [-5.356, 6.672, -17.569], [1.7, 4.844, -17.552], [-0.635, 6.261, -17.281], [-2.172, 10.11, -17.09], [0.816, 2.22, -16.658], [-4.823, 9.059, -16.49], [2.142, 7.329, -16.29], [-3.527, 5.219, -16.231], [-1.125, 3.946, -16.049], [-2.534, 7.696, -15.93], [-4.021, 11.595, -15.706], [0.153, 6.626, -14.689], [-6.275, 8.686, -14.092], [-4.06, 4.763, -13.689], [-4.201, 10.369, -13.353], [-2.285, 2.852, -13.385], [-1.918, 9.016, -13.42], [-0.016, 4.366, -13.256], [-6.234, 7.294, -11.679], [-4.134, 5.958, -11.537], [-4.122, 11.815, -11.368], [-2.039, 7.294, -11.408], [-0.041, 5.851, -11.254], [2.058, 7.172, -11.314], [-4.156, 4.618, -9.409], [-6.21, 8.812, -9.496], [-4.15, 10.452, -9.32], [0.006, 4.487, -9.245], [-2.053, 8.882, -9.328], [-2.121, 2.969, -9.314], [-4.161, 5.91, -7.286], [-4.149, 11.811, -7.263], [0.002, 5.904, -7.237], [-6.23, 7.276, -7.327], [-2.071, 7.255, -7.268], [2.072, 7.249, -7.257], [-4.156, 4.554, -5.194], [-4.156, 10.455, -5.194], [0.0, 4.554, -5.194], [-2.078, 8.852, -5.194], [2.078, 2.951, -5.194], [-2.078, 2.951, -5.194], [-4.156, 5.901, -3.117], [-2.078, 7.249, -3.117], [4.156, 5.901, -3.117], [-6.233, 7.249, -3.117], [0.0, 5.901, -3.117], [2.078, 7.249, -3.117], [-4.156, 4.554, -1.039], [-4.156, 10.455, -1.039], [0.0, 4.554, -1.039], [-2.078, 8.852, -1.039], [2.078, 2.951, -1.039], [-2.078, 2.951, -1.039], [-4.156, 5.901, 1.039], [-2.078, 7.249, 1.039], [4.156, 5.901, 1.039], [-6.233, 7.249, 1.039], [0.0, 5.901, 1.039], [2.078, 7.249, 1.039], [-4.156, 4.554, 3.117], [-4.156, 10.455, 3.117], [0.0, 4.554, 3.117], [-2.078, 8.852, 3.117], [-6.233, 8.852, 3.117], [-2.078, 2.951, 3.117], [-4.156, 5.901, 5.194], [-2.078, 7.249, 5.194], [4.156, 5.901, 5.194], [-6.233, 7.249, 5.194], [0.0, 5.901, 5.194], [2.078, 7.249, 5.194], [0.003, 4.538, 7.194], [-4.148, 4.533, 7.286], [-4.158, 10.472, 7.301], [-6.213, 8.847, 7.264], [-2.07, 2.936, 7.294], [-2.1, 8.844, 7.336], [-0.076, 6.048, 9.124], [-4.092, 5.806, 9.422], [-6.2, 7.123, 9.279], [-4.182, 11.774, 9.434], [2.063, 7.251, 9.404], [-2.133, 7.334, 9.5], [-0.076, 4.458, 10.898], [-6.154, 9.038, 11.011], [-4.197, 4.579, 11.604], [-2.097, 2.946, 11.568], [-3.999, 10.379, 11.538], [-1.85, 8.538, 11.987], [3.174, 6.503, 12.506], [0.191, 5.505, 13.271], [-6.843, 7.344, 13.334], [-4.499, 6.044, 13.67], [2.427, 3.986, 13.78], [1.104, 7.915, 13.932], [-3.074, 10.77, 14.197], [-1.704, 7.102, 14.293], [-0.411, 3.079, 14.436], [-2.707, 4.531, 14.919], [-4.018, 8.321, 15.0], [2.983, 6.321, 15.122], [-5.621, 5.709, 16.189], [1.368, 3.733, 16.31], [-0.06, 7.748, 16.342], [-2.332, 9.094, 16.888], [0.448, 1.268, 17.012], [-0.965, 5.186, 16.859], [-5.097, 8.073, 17.584], [1.815, 6.128, 17.598], [-3.739, 4.242, 17.601], [-4.144, 10.628, 18.242], [-1.44, 2.835, 18.177], [-2.769, 6.742, 18.209], [-1.317, 9.473, 19.49], [-6.834, 7.428, 19.533], [0.028, 5.541, 19.491], [-4.495, 6.059, 20.13], [2.341, 4.113, 20.101], [1.01, 8.126, 20.147], [-3.149, 10.961, 20.83], [-0.373, 3.129, 20.743], [-1.734, 7.149, 20.816]]}}], "notes_on_the_results": {"notes": ["the search could add or remove atoms at the chemical potentials given, as if from a reservoir, and the interface energy includes what that gained; had the two crystals been their only source, with pure elements left over or the alloy's proportions shifted, the same cells would give 0.83 J/m², or less if those elements reacted in turn"]}, "run_times": ["structure search with the learned potential PET-MAD, 3 runs (84 to 141 atoms): 431 to 610 s each on 16 vCPUs (AMD EPYC, Intel Xeon).", "r²SCAN relaxation in our DFT code, 2 runs (84 to 127 atoms): 64 to 221 s each on 16 vCPUs (AMD EPYC).", "r²SCAN single point in our DFT code (84 atoms): 213 s on 16 vCPUs (AMD EPYC).", "r²SCAN single point in our DFT code (127 atoms): 257 s on 16 vCPUs (AMD EPYC)."]}